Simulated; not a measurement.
{"formula": "YSb", "space_group": "Fm-3m", "property": "the bulk modulus, at the volume where the RPA's energy is least", "method": {"name": "the RPA on the bulk modulus, starting from the crystal as relaxed in r²SCAN+rVV10", "program": "VASP 6.6.1; our DFT code", "by_quantity": ["bulk modulus: RPA"], "in_general": "Exact exchange plus correlation in the random-phase approximation (RPA), on r²SCAN's orbitals, at five volumes, without vibrations. The ground state's own method gives the curve's shape. Against measurements listed by Goldzak et al. (2022) and Levämäki et al. (2014), it missed on average by 2% for seven simple insulators, 4% for ten nonmagnetic transition metals and 7% for five soft metals. r²SCAN missed by 3, 8 and 6%. VASP gives the exchange and correlation energies, or our DFT code for a soft metal, and in a check the other repeats them. Our own scripts choose the cells, combine and extrapolate the runs, and fit the curve.", "caveats": ["The error is judged from the energies' scatter and their changes with the settings, and from the error of the volume, on which a modulus depends steeply. It leaves out the RPA's own error."]}, "notes": ["VASP calculated the energy by the RPA, with exact exchange, on r²SCAN's orbitals, at 24.20, 26.74, 29.56, 32.67 and 36.10 Å³ per atom.", "The error is judged from the energies' scatter and their changes with the settings, and from the error of the volume, on which a modulus depends steeply. It leaves out the RPA's own error. The calculations went as far as 216 k-points."], "structure": {"cell": {"a": 6.184}, "sites": [["Y", "4a", 0, 0, 0], ["Sb", "4b", 0.5, 0.5, 0.5]], "relaxed_in": "r²SCAN+rVV10", "starting_structure": "a measured one from the Crystallography Open Database"}, "values": {"bulk_modulus_by_the_RPA_in_GPa": 73}, "notes_on_the_results": {"notes": ["Bulk modulus by the RPA: 73 ± 6 GPa, at zero pressure and without vibrations. That is at 29.10 Å³ per atom, where its energy is least.", "From the same cells r²SCAN+rVV10 gives 66 GPa, at its own 29.56 Å³ per atom, and 70 at the RPA's volume.", "At those volumes the RPA's energy lies 249, 47, 0, 74 and 268 meV per atom above the lowest of them, and r²SCAN+rVV10's figures are 274, 64, 0, 57 and 212.", "r²SCAN+rVV10's curve is scaled and tilted to fit the RPA's energies, which scatter about it by 4.1 meV per atom. The symmetry is kept, so nothing here tests whether the crystal is stable."], "on_the_method": {"uncertainty_of_the_calculation": {"bulk modulus": "5.4 GPa"}}}, "run_times": {"this_calculation": ["Our DFT code, r²SCAN+rVV10 relaxation in a fixed cell, 5 runs (2 atoms, 15×15×15 k-mesh, 1 step): 6 to 12 s each on 4 vCPUs, summing to 40 s."]}}